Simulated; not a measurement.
{"formula": "GdAl2", "space_group": "Fd-3m", "property": "Bader charges", "method": {"name": "r²SCAN, with Bader's analysis of the density", "program": "our DFT code", "known_error": "In our tests on over 100 crystals, our DFT code's and VASP's mean charges of an element differed by 0.01 e in the median, and by about 0.3 e at most, in perchlorates, where our DFT code's match a calculation with all the electrons."}, "notes": ["A Bader charge is not an oxidation state: in a salt it's usually smaller, and in an alloy it also counts how the atoms share the space.", "Our own script averages the atoms' charges, and gives any maximum of the density on a bond between two like atoms of a non-metal or metalloid to those atoms.", "Electrons between the atoms, as in an electride, count as an atom's unless the density has a maximum there.", "The remaining notes are on the crystal's structure and ground state.", "r²SCAN can choose the wrong magnetic order in a metal."], "values": {"mean_charges_e": {"Gd": 1.15, "Al": -0.58}, "mean_basin_volumes_Å3": {"Gd": 19.6, "Al": 20.9}}, "structure": {"origin_choice": 2, "cell": {"a": 7.889}, "sites": [["Gd", "8a", 0.125, 0.125, 0.125], ["Al", "16d", 0.5, 0.5, 0.5]], "relaxed_in": "r²SCAN", "starting_structure": "a calculated one from the Materials Project"}, "ground_state": {"method": "r²SCAN", "program": "our DFT code", "energy_above_hull_meV_per_atom": 0, "magnetic_order": "ferromagnetic"}, "run_times": {"this_property": ["Our DFT code, r²SCAN single point with Bader charges (6 atoms, 1,024 k-points, spin-polarised): 21 s on 4 vCPUs (AMD EPYC)."]}}